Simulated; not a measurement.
{"formula": "K6CdBr8", "space_group": "Fm-3m", "property": "orbital make-up of the electronic states", "method": {"name": "r²SCAN+rVV10, with Löwdin's projections of the states", "program": "our DFT code", "known_error": "In our tests on 61 crystals, our DFT code and VASP agreed within 0.05 eV on a centre and 1 point on a share nine times in ten, but another choice of orbitals often changes a share by 10 to 60% of itself, and typically moves a centre by 0.1 eV, or by 0.3 for an early metal's d and 0.7 for a metal's p."}, "notes": ["Our DFT code projects the states on free atoms' orbitals, made orthogonal by Löwdin's method, and our own script averages over energy, so counts and shares are approximate.", "A shell's centre is the mean energy of the middle 80% of its filled states, over all its element's atoms, and its marks are the means around their 10% and 90% points. Its count includes its share of the bonds, so a formally empty shell has one too.", "In our tests against measurement (in arXiv:1505.05245 and arXiv:2007.11150), r²SCAN put the d states of Zn and Cd 1.6 to 3.2 eV too high.", "Energies are from the valence-band top, and states are counted down to −17 eV. A shell may have gaps between its marks, so its centre is a mean and needn't be a level. Weight in a distant band can pull a mark far out, and the centre too.", "The shares of the highest filled and the lowest empty state are means over any states that are degenerate with them. Those within 0.3 eV can differ, since a flatter band nearby can outweigh that state.", "These states are calculated without spin–orbit coupling, which would split Br 4p.", "The remaining notes are on the crystal's structure and ground state.", "The gap of a halide in r²SCAN+rVV10 is typically 25 to 35% too narrow, by our tests."], "caution": "Some of these results are doubtful; see the notes after them.", "values": {"filled_shells": {"K 3p": {"electrons_per_atom": 6.0, "centre_eV": -11.55, "lower_mark_eV": -11.7, "upper_mark_eV": -11.4}, "Cd 4d": {"electrons_per_atom": 10.0, "centre_eV": -6.54, "lower_mark_eV": -6.6, "upper_mark_eV": -6.5}, "Br 4p": {"electrons_per_atom": 5.7, "centre_eV": -0.7, "lower_mark_eV": -1.6, "upper_mark_eV": -0.2}}, "shares_within_0.3_eV_of_the_valence_band_top_percent": {"Br 4p": 97, "Cd 4d": 2, "the rest": 1}, "shares_within_0.3_eV_of_the_conduction_band_bottom_percent": {"Br 4p": 18, "the rest": 82}, "shares_of_the_highest_filled_state_percent": {"Br 4p": 96, "Cd 4d": 4}, "shares_of_the_lowest_empty_state_percent": {"Br 4p": 15, "the rest": 85}}, "structure": {"cell": {"a": 12.948}, "sites": [["K", "24d", 0, 0.25, 0.25], ["Cd", "4a", 0, 0, 0], ["Br", "8c", 0.25, 0.25, 0.25], ["Br", "24e", 0.2177, 0, 0]], "relaxed_in": "r²SCAN+rVV10", "starting_structure": "a calculated one, made by putting other elements into a structure from the Materials Project or the Crystallography Open Database and relaxing it with the learned potential PET-OMat"}, "ground_state": {"method": "r²SCAN+rVV10", "program": "our DFT code", "energy_above_hull_meV_per_atom": 18, "magnetic_order": "none"}, "notes_on_the_results": {"notes": ["The highest energy at which K 3p holds most of the states is −11.28 eV, and the next band begins 4.65 eV above that.", "The rest of the states lies in shells that aren't named, such as most elements' outer s, or in no orbital, as between the atoms. At the conduction-band bottom it is so large that the named shells are a poor description. Most metals' empty p shells aren't projected on, so their neighbours' counts and shares take in part of that weight."]}, "run_times": {"this_property": ["Our DFT code, r²SCAN+rVV10 single point with density of states (15 atoms, 4×4×4 k-mesh, 8×8×8 k-mesh for the density of states): 18 s on 16 vCPUs (Intel Xeon)."]}}